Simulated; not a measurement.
{"formula": "PdPt4Au2", "space_group": "Cmmm", "property": "band gap", "method": {"name": "HSE06, without phonons or spin–orbit coupling", "program": "dft", "known_error": "In our tests HSE06 closed several narrow gaps, of up to 0.3 eV, and an optical one of 0.75 eV. A zero can also be false where the real crystal has a lower symmetry."}, "structure": {"cell": {"a": 2.794, "b": 28.907, "c": 2.781}, "sites": [["Pd", "2a", 0, 0, 0], ["Pt", "4i", 0, 0.1347, 0], ["Pt", "4j", 0, 0.4331, 0.5], ["Au", "4j", 0, 0.2922, 0.5]], "relaxed_in": "r²SCAN", "starting_structure": "a calculated one from the Alexandria database"}, "values": {"band_gap_eV": 0.0, "band_gap_with_spin_orbit_eV": null}, "ground_state": {"method": "r²SCAN", "program": "dft", "energy_above_hull_meV_per_atom": 67, "band_gap_eV": 0.0, "band_gap_with_spin_orbit_eV": 0.0, "magnetic_order": "none"}, "notes_on_the_results": {"notes": ["HSE06 with spin–orbit coupling wasn't run, since so plain a metal would have no gap with it either."]}, "run_times": {"this_property": ["HSE06 single point with band energies (7 atoms, 196 k-points, bands at 10 k-points): 22 s on 16 vCPUs (AMD EPYC)."]}}